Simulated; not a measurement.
{"formula": "Sr4Al6O12S", "space_group": "I-43m", "property": "surface energy and band edges", "of": {"face": "(3 1 0)", "terminations": ["O (out of SrO), with SrAl (out of SrAl2) at 0.40 Å, O at 0.87 Å, 2 O (out of O2S) at 1.15 Å and O at 1.43 Å beneath it as cut", "S (out of O2S), with O at 0.56 Å, Al (out of SrAl2) at 0.73 Å, O at 0.89 Å, Sr (out of SrO) at 1.08 Å and Al2O2 at 1.47 Å beneath it as cut"]}, "method": {"name": "r²SCAN on a slab", "program": "dft"}, "notes": ["The cut isn't flat, but goes round some atoms.", "The cut breaks 5.9 Sr–O (2.47 to 3.07 Å), 4.4 Al–O (1.75 Å) and 2.2 Sr–S (2.97 Å) bonds per nm², for the two new faces together.", "The slab's two sides differ, so its energy and stress are their means, and any pair of numbers is in the order of the terminations.", "The slab is bare and stoichiometric. A learned potential (PET-OMat) chose its cut.", "The remaining notes are on the crystal's structure and ground state.", "The gap in r²SCAN is typically 20 to 30% too narrow, by our tests."], "caution": "Some of these results are doubtful; see the notes after them.", "structure": {"cell": {"a": 9.273}, "sites": [["Sr", "8c", 0.1848, 0.1848, 0.1848], ["Al", "12d", 0.25, 0.5, 0], ["O", "24g", 0.1521, 0.1521, 0.4474], ["S", "2a", 0, 0, 0]], "relaxed_in": "r²SCAN", "starting_structure": "a calculated one from the Materials Project", "slab": {"atoms": 138, "thickness_A": 17.6, "surface_cell": {"a": 9.27, "b": 15.38, "gamma": 107.5}}}, "values": {"mean_surface_energy_J_per_m2": null, "ionisation_energy_eV": null, "electron_affinity_eV": null}, "ground_state": {"method": "r²SCAN", "program": "dft", "energy_above_hull_meV_per_atom": 9, "magnetic_order": "none"}, "notes_on_the_results": {"notes": ["As cut, the slab has an electric field inside, from a polar cut or from charge that passes between its sides, and it wasn't relaxed. Another termination of this face needn't have one. Such a field tilts a slab's levels, and makes its energy depend on its thickness. So its figures are unreliable, and none is given as a value."], "on_the_method": {"known_error": "None applies, since it gives no value."}}, "run_times": {"this_property": ["The learned potential PET-OMat, first guess at the structure, which DFT may not use (23 atoms): 11 s on 4 vCPUs (AMD EPYC).", "The learned potential PET-OMat, screening and relaxations of candidate slabs, 6 runs: from 83 s (at most 128 atoms, 1 face) to 7.5 min (at most 200 atoms, 1 face) on 16 vCPUs, summing to 19 min.", "r²SCAN single point, 22 runs: from 11 s (23 atoms, 36 k-points) to 9.5 min (138 atoms, 24 k-points, cell with vacuum) on 16 vCPUs (AMD EPYC), summing to 54 min.", "r²SCAN single point, 3 runs (23 atoms): from 18 s to 37 s (both of those: 54 k-points) on 4 vCPUs (AMD EPYC), summing to 79 s.", "r²SCAN relaxation in a fixed cell (69 atoms, 4 k-points, cell with vacuum, 21 steps): 2.5 min on 16 vCPUs (AMD EPYC).", "r²SCAN single point with band energies (23 atoms, 3×3×3 k-mesh, bands at 1 k-point): 12 s on 4 vCPUs (AMD EPYC).", "HSE06 single point with band energies (23 atoms, 3×3×3 k-mesh, bands at 1 k-point): 35 s on 16 vCPUs (AMD EPYC).", "Together these used 20 vCPU-hours.", "These runs were for 8 cuts of its faces together."]}}